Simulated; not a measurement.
{"formula": "MgCd2Te3", "space_group": "Cc", "property": "point defect", "of": {"defect": "Li on Mg's site"}, "method": {"name": "DD-RSH-CAM supercell at one k-point, with the atoms held where r²SCAN+rVV10 left them after a search in PBEsol, and corrected for its size", "program": "VASP 6.6.1, with our DFT code for the band gap and the permittivities, and pydefect 0.10.1 for the correction", "known_error": "Four deep acceptors' levels were 0.4 to 1.2 eV deeper than measured."}, "notes": ["Charges from +1 to −1 were calculated, in a supercell of 48 atoms whose images lie 12.1 Å apart. There, at one mean-value k-point, away from Γ, VASP relaxed ten defect structures with PBEsol, and then, with r²SCAN+rVV10, the best at each charge that the defect held. A relaxation stops, often at its first step in the second functional, once it is predicted to gain under 4 meV more in the first or 8 meV in the second, and that gain is counted. One that runs out of steps may have up to 50 meV left. The size correction (after Kumagai and Oba) uses a static permittivity of 9.1 to 9.2 by axis.", "This Li has no valence electron left to give once the defect's charge is −1, so at +1 the further holes are on the host's atoms. Only the nearest neighbours are listed, so longer bonds may be left out.", "The remaining notes are on the crystal's structure and ground state.", "The gap in r²SCAN+rVV10 is typically 20 to 30% too narrow, by our tests.", "With spin–orbit coupling a gap in r²SCAN+rVV10 is usually too narrow, so it needn't be nearer the real one than the gap without."], "caution": "Some of these results are doubtful; see the notes after them.", "values": {"host_band_gap_eV": 2.63, "stable_charges": [1, -1], "further_charges_may_be_stable": true, "transition_levels": [{"charges": "+1/-1", "above_valence_band_eV": 0.37, "below_conduction_band_eV": 2.27}]}, "structure": {"cell": {"a": 7.946, "b": 13.766, "c": 7.953, "beta": 109.47}, "sites": [["Mg", "4a", 0, 0.0829, 0], ["Cd", "4a", 0.0007, 0.2493, 0.5018], ["Cd", "4a", 0.0013, 0.4166, 0.0012], ["Te", "4a", 0.3715, 0.0836, 0.1244], ["Te", "4a", 0.3776, 0.2522, 0.6251], ["Te", "4a", 0.3784, 0.4189, 0.1291]], "relaxed_in": "r²SCAN+rVV10", "starting_structure": "a calculated one from the Alexandria database"}, "ground_state": {"method": "r²SCAN+rVV10", "program": "our DFT code", "energy_above_hull_meV_per_atom": 2, "magnetic_order": "none"}, "notes_on_the_results": {"notes": ["VASP then ran DD-RSH-CAM on three of the defect's structures and on the perfect cell, with the atoms held. Those are the states that were stable in r²SCAN or might become so, and the hybrid hasn't tested any other charge. The valence-band top is the perfect cell's highest level, moved by r²SCAN's step from its k-point to the true top, and the gap of 2.6 eV is DD-RSH-CAM's by our DFT code. These values leave out spin–orbit coupling, which narrows the ground state's gap by 0.26 eV. DD-RSH-CAM's share of exact exchange falls from 100% at short range to 16% at long range, which is the inverse of the crystal's electronic permittivity, and is half way between at 0.4 Å.", "As the Fermi level rises through the gap, the defect's charge goes from +1 to −1. (+1/−1) lies 0.37 eV above the valence-band top and 2.27 eV below the conduction-band bottom. It takes more than one electron at once (negative U), and there the charge 0 lies 0.27 eV higher by a hydrogen-like estimate.", "Counting from the valence-band top, the study from r²SCAN+rVV10's energies, in HSE06's gap of 2.1 eV, has (+1/0) at 0.03 eV; (0/−1) shallow, about 0.095 eV from the valence-band top by a hydrogen-like model. That puts (+1/0) 2.12 eV below HSE06's conduction-band bottom.", "At a charge of −1, it has 4 Te at 2.71 Å, where Mg had 4 Te at 2.78 Å. At a charge of +1, it has 4 Te at 2.60 to 2.81 Å, where Mg had 4 Te at 2.78 Å, and lies 0.6 Å off the site, and 2 Te atoms have moved 0.8 to 0.9 Å off their sites, and two Te have formed a bond of 2.86 Å.", "In DD-RSH-CAM some of the charge is in a band at a charge of 0, so that state is left out.", "These further numbers aren't settled. A state at a charge of 0 isn't counted, since some of the charge is in a band. If it is counted, then by DD-RSH-CAM's own states, at +1, 0 and −1, (+1/0) lies 0.33 eV above the valence-band top, and (0/−1) lies 0.40 eV above the valence-band top. The energy of so spread a hole depends on the cell. At its one k-point, the perfect crystal's highest filled level lies 0.07 eV below the valence-band top, and the hole gains up to 0.24 eV by exchange with itself.", "A charge of 0 came out stable in r²SCAN, and here its energy is only an estimate, so the level that skips it may be false."]}, "run_times": {"this_property": ["Our DFT code, r²SCAN DFPT permittivity and Born charges with their ground state (12 atoms, 36 k-points, 180-point k-mesh for the density and further k-points of its own for the field's response): 9 s on one H100 GPU.", "Our DFT code, RPA@r²SCAN dielectric matrix at one q-point with its ground state (12 atoms, 1 k-point, 1,711 empty bands, 150 eV screening cutoff): 38 s on 16 vCPUs (Intel Xeon).", "Our DFT code, DD-RSH-CAM single point (12 atoms, 3×3×3 k-mesh): 93 s on 16 vCPUs (AMD EPYC).", "Our DFT code, r²SCAN single point, 2 runs (12 atoms): 16 s (3×3×3 k-mesh) and 43 s (96 k-points) on 4 vCPUs (Intel Xeon 6975P-C).", "Our DFT code, r²SCAN single point with band energies, 3 runs (12 atoms): from 18 s (3×3×3 k-mesh, bands at 5 k-points) to 40 s (3×3×3 k-mesh, bands at 80 k-points) on 4 vCPUs, summing to 88 s.", "Our DFT code, HSE06 single point (12 atoms, 3×3×3 k-mesh): 2.4 min on 16 vCPUs (AMD EPYC).", "Our DFT code, r²SCAN DFPT Γ-point phonons, permittivity and Born charges with their ground state (12 atoms, 36 k-points, 180-point k-mesh for the density and further k-points of its own for the field's response): 11 s on one H100 GPU.", "pydefect, finite-size charge corrections, 11 runs: 2 to 3 s each on 4 vCPUs (AMD EPYC), summing to 28 s.", "Its runs, timed or not, include those on the perfect crystal, and the semilocal search for the defect's structures."]}}